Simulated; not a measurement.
{"series": "Core levels after a step on amorphous SiO₂ with 4.1 OH per nm²: first MCl₄ binds at O–H and loses Cl as HCl; then the grafted group loses Cl as HCl to another O–H; and in this step the grafted group loses Cl as HCl to another O–H", "what_changes": "the central atom M", "about": "These values are gathered from the members' own records, and the series may have further members that aren't given here. A pair of members is compared in the methods that have both. The methods disagree on it if two put it in opposite orders, each by more than any stated margin, and it's otherwise too close to tell if one is within that margin. Signs are counted likewise. A percentage is null where the mean size is within the margin. Agreement between methods doesn't show that they're right.", "quantities": [{"quantity": "Cl 2p3/2 binding energy from the clean face's vacuum level, in eV", "methods_and_checks": ["Plane-wave PAW DFT in VASP 6.6.1, as the difference of total energies with and without a core hole, corrected on a surface for the hole's periodic images. Each functional takes the same structure, which r²SCAN+rVV10 in our DFT code relaxed, mostly from a learned potential's proposal. Each element's binding energies are tied to one measured line, so the functionals' agreement on their size shows little, and it's their changes between members that test them. The runs have a frozen core, and on our test molecules r²SCAN's 2p shifts of Al, Si, P and S were on average 6 to 7% larger than all-electron PySCF's, by up to 0.6 eV, and some metals' were off by as large a share or more. A small shift whose initial- and final-state parts nearly cancel can be off by a larger one. A member with unlike atoms of an element gives the sort that its note names. Unless the quantity names an element, that atom can be of another element from one member to the next, as the one that binds comes first. Outside metals each face has its own zero, its vacuum level, so a change of binding energy between faces includes that of their potentials, and spectra wouldn't show it as it stands. Members can differ in their site and coverage, and their own records have the known errors."], "members": [{"member": "Hf", "note": "2p3/2 of Cl in ClHf, bonded to Hf; its sort is unchecked against measurements", "r²SCAN": 205.25, "HSE06": 205.31, "PBEsol": 205.24}, {"member": "Si", "note": "2p3/2 of Cl in ClSi, bonded to Si; its sort is unchecked against measurements", "r²SCAN": 205.78, "HSE06": 205.8, "PBEsol": 205.73}, {"member": "Zr", "note": "2p3/2 of Cl in ClZr, bonded to Zr; its sort is unchecked against measurements", "r²SCAN": 205.04, "HSE06": 205.1, "PBEsol": 205.03}], "agreement": {"margin": 0.1, "all methods": {"on_each_member's_sign": {"agree": 3, "disagree": 0}, "on_each_pair's_order": {"agree": 3, "disagree": 0}}, "HSE06 against r²SCAN": {"on_each_member's_sign": {"agree": 3, "disagree": 0}, "on_each_pair's_order": {"agree": 3, "disagree": 0}, "mean_difference": 0.0467, "mean_absolute_difference_as_percent_of_the_mean_size": 0.0, "mean_absolute_difference_in_changes_between_members_as_percent_of_their_mean_size": 5.4}, "PBEsol against r²SCAN": {"on_each_member's_sign": {"agree": 3, "disagree": 0}, "on_each_pair's_order": {"agree": 3, "disagree": 0}, "mean_difference": -0.0233, "mean_absolute_difference_as_percent_of_the_mean_size": 0.0, "mean_absolute_difference_in_changes_between_members_as_percent_of_their_mean_size": 5.4}}}, {"quantity": "shift from the substrate's own line, of a surface atom that the species has changed, in eV", "methods_and_checks": ["Plane-wave PAW DFT in VASP 6.6.1, as the difference of total energies with and without a core hole, corrected on a surface for the hole's periodic images. Each functional takes the same structure, which r²SCAN+rVV10 in our DFT code relaxed, mostly from a learned potential's proposal. Each element's binding energies are tied to one measured line, so the functionals' agreement on their size shows little, and it's their changes between members that test them. The runs have a frozen core, and on our test molecules r²SCAN's 2p shifts of Al, Si, P and S were on average 6 to 7% larger than all-electron PySCF's, by up to 0.6 eV, and some metals' were off by as large a share or more. A small shift whose initial- and final-state parts nearly cancel can be off by a larger one. A member with unlike atoms of an element gives the sort that its note names. Unless the quantity names an element, that atom can be of another element from one member to the next, as the one that binds comes first. Outside metals each face has its own zero, its vacuum level, so a change of binding energy between faces includes that of their potentials, and spectra wouldn't show it as it stands. Members can differ in their site and coverage, and their own records have the known errors."], "members": [{"member": "Hf", "note": "1s of surface O bonded to Si, and to Hf of the species; its sort is unchecked against measurements", "r²SCAN": -0.77, "HSE06": -0.73, "PBEsol": -0.71}, {"member": "Si", "note": "1s of surface O bonded to Si, and to Si of the species; its sort is unchecked against measurements", "r²SCAN": 0.07, "HSE06": 0.11, "PBEsol": 0.1}, {"member": "Zr", "note": "1s of surface O bonded to Si, and to Zr of the species; its sort is unchecked against measurements", "r²SCAN": -0.91, "HSE06": -0.86, "PBEsol": -0.84}], "agreement": {"margin": 0.1, "all methods": {"on_each_member's_sign": {"agree": 2, "disagree": 0, "too_close_to_tell": 1}, "on_each_pair's_order": {"agree": 3, "disagree": 0}}, "HSE06 against r²SCAN": {"on_each_member's_sign": {"agree": 2, "disagree": 0, "too_close_to_tell": 1}, "on_each_pair's_order": {"agree": 3, "disagree": 0}, "mean_difference": 0.0433, "mean_absolute_difference_as_percent_of_the_mean_size": 7.4, "mean_absolute_difference_in_changes_between_members_as_percent_of_their_mean_size": 1.0}, "PBEsol against r²SCAN": {"on_each_member's_sign": {"agree": 2, "disagree": 0, "too_close_to_tell": 1}, "on_each_pair's_order": {"agree": 3, "disagree": 0}, "mean_difference": 0.0533, "mean_absolute_difference_as_percent_of_the_mean_size": 9.1, "mean_absolute_difference_in_changes_between_members_as_percent_of_their_mean_size": 4.1}}}]}